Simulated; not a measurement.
{"formula": "TaSeS", "space_group": "R3m", "property": "magnetic ground state among collinear orders", "method": {"name": "r²SCAN+rVV10", "program": "dft", "known_error": "On metals with no moment on V to Ni or in an f shell in our tests, it told rightly whether a magnet has a net moment or is an antiferromagnet in 4 of 7, gave moments to 7 of 18 that have no magnetic order, and made weak magnets' moments several times too large. Its competing phases and elements may have used one too. Put on one zero, their energies agreed within 0.13 meV per atom in nine of ten, but about one magnetic run in fifty ended in another state."}, "notes": ["The moments are spins alone, and a site's is that within a sphere whose radius is about 0.4 of its atom's shortest bond.", "The values with spin–orbit coupling rest on a further run, with no atom moved and the spins started along c. All the others leave it out.", "The magnetic orders were compared without spin–orbit coupling, which is strong on Ta, and can change which is lowest."], "caution": "Some of these results are doubtful; see the notes after them.", "structure": {"cell": {"a": 3.39, "c": 18.886}, "sites": [["Ta", "3a", 0, 0, 0], ["Se", "3a", 0, 0, 0.424], ["S", "3a", 0, 0, 0.2538]], "relaxed_in": "r²SCAN+rVV10", "starting_structure": "a calculated one from the Alexandria database"}, "values": {"magnetic_order": "ferromagnetic", "kind_of_order_is_decided_in_this_method": false, "net_moment_μB_per_formula_unit": 0.71, "magnetisation_T": 0.13, "site_moments_μB": {"Ta": 0.32, "S": 0.03}, "spin_polarisation_at_fermi_level_percent": -48, "with_spin_orbit": {"sizes_of_spin_moments_μB": {"Ta": 0.28}, "net_spin_moment_μB_per_formula_unit": 0.63}, "without_it_on_the_same_k_points": {"sizes_of_spin_moments_μB": {"Ta": 0.34}, "net_spin_moment_μB_per_formula_unit": 0.75}, "list_of_orders": [{"order": "parallel spins", "energy_meV_per_magnetic_atom": 0}, {"order": "spins opposed in all of the Ta–Ta pairs at 6.59 Å", "energy_meV_per_magnetic_atom": 0.1}, {"order": "no moments", "energy_meV_per_magnetic_atom": 22}]}, "ground_state": {"method": "r²SCAN+rVV10", "program": "dft", "energy_above_hull_meV_per_atom": 4}, "notes_on_the_results": {"notes": ["By their coarse meshes of k-points, the list's energies can be several meV off.", "The polarisation is averaged over about 0.1 eV, and is negative since it favours the minority spin.", "The magnetic order is undecided, since the lowest states are too close to rank with confidence. One of them has opposed spins and no net moment, and the values are for another. DFT often gives a metal weak moments that the real one lacks, so this one's may not be real.", "This is the lowest state found from ten collinear starts. The list's distances and energies, per Ta, are from rougher runs with fewer k-points, on the structure relaxed from parallel spins. With the two compared states relaxed and with the full k-points, the best other state lies 0.6 meV per Ta higher.", "It isn't a half-metal: the minority spin has a gap of 0.44 eV, but the Fermi level lies 0.17 eV above it."]}}